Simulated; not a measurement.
{"formula": "K2AgF5", "space_group": "C2/c", "property": "band gap and magnetic moments under pressure", "method": {"name": "r²SCAN, from cells of slightly less and more volume with the shape and atoms relaxed, at 0 K", "program": "dft", "known_error": "In our tests of r²SCAN on nine mostly stiff crystals without moments, the gap's dE/d ln V was on average 1.0 eV from the measured one and its dE/dP 7 meV per GPa, though a soft crystal's error per GPa can be many times that, and those tests say nothing of a magnet's slopes."}, "notes": ["The remaining notes are on the crystal's structure and ground state.", "r²SCAN can choose the wrong magnetic order, or give one to a crystal that really has none."], "caution": "Some of these results are doubtful; see the notes after them.", "values": {"gap_slope_with_pressure_meV_per_GPa": null, "gap_slope_with_log_volume_eV": null, "least_direct_gap_slope_with_log_volume_eV": null, "log_moment_slope_with_log_volume": null, "hydrostatic_bulk_modulus_GPa": null}, "structure": {"cell": {"a": 12.086, "b": 6.018, "c": 8.267, "beta": 109.95}, "sites": [["K", "8f", 0.171, 0.4874, 0.3355], ["Ag", "4a", 0, 0, 0], ["F", "4e", 0, 0.0338, 0.25], ["F", "8f", 0.1292, 0.241, 0.5741], ["F", "8f", 0.1323, 0.234, 0.0566]], "relaxed_in": "r²SCAN", "starting_structure": "a calculated one from the Alexandria database"}, "ground_state": {"method": "r²SCAN", "program": "dft", "energy_above_hull_meV_per_atom": 16, "band_gap_eV": 0.65, "magnetic_order": "antiferromagnetic"}, "notes_on_the_results": {"notes": ["Under pressure the structure rearranges, with atoms moving by up to 0.18 Å, so the numbers that follow may be far off, and don't count as results. With 2% less and more volume (steps of 0.02 in ln V), and the shape and atoms relaxed, in the same magnetic order, the pressure changes by +0.59 and −0.57 GPa, which is a bulk modulus of 29.0 GPa. Each 1% of volume changes a by 0.43%, b by 0.36% and c by 0.20%, and the angles too. The r²SCAN gap changes by −28 meV when squeezed and by +17 meV when stretched. Those make no single slope. The squeezed side alone gives a dE/d ln V of 1.40 eV and the stretched side 0.86, and neither counts as a result. The least direct gap changes by −31 meV when squeezed and by +20 meV when stretched. Those make no single slope. The squeezed side alone gives a dE/d ln V of 1.56 eV and the stretched side 0.98, and neither counts as a result. The integral of the spin density's size, which is 0.21 μB per atom, changes by +0.95% when squeezed and by −0.62% when stretched, so d ln m/d ln V is −0.39.", "Its elastic constants didn't settle whether the structure is mechanically stable, and these results are for it with its symmetry kept.", "The remaining notes are on the crystal's structure and ground state.", "Without a U, the gap in r²SCAN of a compound with moments on an open d shell can be several times too narrow."]}, "run_times": {"this_property": ["r²SCAN relaxation in a fixed cell, 11 runs (32 atoms, 90 k-points, spin-polarised): from 43 s (4 steps) to 2.9 min (6 steps) on 16 vCPUs, summing to 14 min.", "r²SCAN single point with band energies, 3 runs (32 atoms, 90 k-points, bands at 37 k-points, spin-polarised): 96 s to 1.9 min each on 16 vCPUs (Intel Xeon), summing to 5.3 min.", "Together these used 5.0 vCPU-hours."]}}